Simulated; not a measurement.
{"formula": "NiGaS2", "space_group": "P-4m2", "property": "magnetic ground state among collinear orders", "method": {"name": "r²SCAN", "program": "dft", "known_error": "On metals of V to Ni other than oxides and halides in our tests, it told rightly whether a magnet has a net moment or is an antiferromagnet in 82 of 96, made strong magnets' net moments 14% too large on average, and gave moments to 13 of 22 that have no magnetic order. Its competing phases and elements may have used any of our builds. Put on one zero, their energies agreed within 0.13 meV per atom in nine of ten, but about one magnetic run in fifty ended in another state."}, "notes": ["The moments are spins alone, and a site's is that within a sphere whose radius is about 0.4 of its atom's shortest bond.", "Without a U, r²SCAN can turn an insulating sulfide or selenide with moments into a metal, as r²SCAN did GaV₄S₈ in our tests, though most such metals had no gap in HSE06 either.", "r²SCAN can give a metal moments that are too large, or that the real one lacks, and can choose the wrong order."], "caution": "Some of these results are doubtful; see the notes after them.", "values": {"magnetic_order": "ferromagnetic", "kind_of_order_is_decided_in_this_method": false, "net_moment_μB_per_formula_unit": 1.0, "magnetisation_T": 0.16, "site_moments_μB": {"Ni": 0.87, "S": 0.06}, "spin_polarisation_at_fermi_level_percent": -100, "whole_band_gap_of_the_insulating_spin_eV": 1.01, "list_of_orders_from_another_structure_or_filling": [{"order": "spins opposed in none of the Ni–Ni pairs at 3.64 Å and half at 5.40 Å", "energy_meV_per_magnetic_atom": -1.8}, {"order": "spins opposed in none of the Ni–Ni pairs at 3.64 Å and all at 5.40 Å", "energy_meV_per_magnetic_atom": -0.2}, {"order": "parallel spins", "energy_meV_per_magnetic_atom": 0}, {"order": "spins opposed in 1/4 of the Ni–Ni pairs at 3.64 Å and all at 5.40 Å", "energy_meV_per_magnetic_atom": 4.7}, {"order": "spins opposed in all of the Ni–Ni pairs at 3.64 Å and none at 5.40 Å (0.3 μB on Ni)", "energy_meV_per_magnetic_atom": 123}]}, "structure": {"cell": {"a": 3.644, "c": 5.398}, "sites": [["Ni", "1a", 0, 0, 0], ["Ga", "1c", 0.5, 0.5, 0.5], ["S", "2g", 0, 0.5, 0.239]], "relaxed_in": "r²SCAN", "starting_structure": "a calculated one from the Alexandria database"}, "ground_state": {"method": "r²SCAN", "program": "dft", "energy_above_hull_meV_per_atom": 47}, "notes_on_the_results": {"notes": ["By their coarse meshes of k-points, the list's energies can be several meV off.", "The runs in the list of orders had another structure, spin state or filling of the orbitals than the ground state, so their energies don't measure the coupling of its spins.", "The polarisation is averaged over about 0.1 eV, and is negative since it favours the minority spin.", "The magnetic order is undecided, since an order that lay near or below parallel spins in rougher runs has no final run on this structure. The values are for the lowest that has one.", "This is the lowest state found from nine collinear starts. The list's distances and energies, per Ni, are from rougher runs with fewer k-points, on the structure to which parallel spins first relaxed. With the two compared states relaxed and with the full k-points, the best other state (spins opposed in 1/4 of the pairs at 3.64 Å and all at 5.40 Å) lies 4.7 meV per Ni higher. The list leaves out further states, from +70 up.", "Parallel spins gain 22 meV per Ni by a distortion that changes the crystal's symmetry, to which an opposed order led.", "A distortion to a lower symmetry shifts atoms by up to 0.09 Å, which is averaged out in the structure that is given. Before that averaging, Ni has 4 S (1 at 2.21, 2 at 2.23 and 1 at 2.27 Å).", "Another order, which lay 1.8 meV per Ni below parallel spins in the rougher runs, has no final run on this state's structure. So their lead may be smaller.", "It is a half-metal, with its gap in the majority spin."]}}